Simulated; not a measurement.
{"formula": "La5InS8", "space_group": "I-4", "property": "refractive index and optical absorption", "method": {"name": "r²SCAN by independent particles, moved to HSE06's gap, without excitons, local fields, phonons or spin–orbit coupling", "program": "dft", "known_error": "In our tests on 54 crystals with direct gaps over 1.2 eV, it missed the refractive index measured below the gap by 3% on average, while Abbe numbers were about a quarter too high, and absorption near the edge was often only half the measured."}, "notes": ["r²SCAN misplaces the f levels of La, so the transitions from or to them are unreliable.", "The onsets share the error of HSE06's gap. In our tests on 150 semiconductors to which it gave 1 to 4 eV, HSE06 missed the measured gap by 0.3 eV on average, and was up to about 1 eV too narrow in ionic ones.", "Coordinates of k are in the reciprocal axes of the conventional cell."], "structure": {"cell": {"a": 8.864, "c": 8.732}, "sites": [["La", "2a", 0, 0, 0], ["La", "8g", 0.1342, 0.248, 0.6198], ["In", "2c", 0, 0.5, 0.25], ["S", "8g", 0.0745, 0.3166, 0.9371], ["S", "8g", 0.0768, 0.1645, 0.3015]], "relaxed_in": "r²SCAN", "starting_structure": "a calculated one from the Alexandria database"}, "values": {"refractive_index_at_long_wavelengths": 2.8, "electronic_permittivity": 7.84, "refractive_index_at_589_nm": 3.38, "refractive_index_at_589_nm_by_polarisation": {"across c": 3.47, "along c": 3.2}, "birefringence_at_long_wavelengths": 0.03, "birefringence_at_589_nm": 0.267, "abbe_number": null, "onset_of_direct_absorption_at_1_per_μm_eV": 1.99, "onset_above_band_gap_eV": 0.55, "onset_of_direct_absorption_at_10_per_μm_eV": 2.18, "direct_absorption_at_589_nm_per_μm": 5.2, "efficiency_of_an_ideal_solar_cell_0.5_μm_thick_by_direct_absorption_percent": 16.2}, "ground_state": {"method": "r²SCAN", "program": "dft", "energy_above_hull_meV_per_atom": 38, "magnetic_order": "none"}, "notes_on_the_results": {"notes": ["Every transition is moved up by 0.44 eV, which makes the least direct gap 1.88 eV, as in HSE06. The band gap in HSE06 is 1.44 eV, and without phonons nothing is absorbed between the two.", "The transition across r²SCAN's least direct gap, at a point near k = (0.44, 0.4, 0), is weak: its Kane energy 2|p|²/m is 0.08 eV, as a mean over polarisations (0.06 across c and 0.11 along c). The first transition at that point whose mean Kane energy is 1 eV or more lies 2.20 eV higher.", "The polarisations' onsets lie close together: their spread, from where one reaches 1 per μm to where all do, is 0.07 eV.", "Up to 9 eV, the mean ε₂, smoothed, has peaks of 2.5 at 2.3 eV and 11 at 4.9 eV.", "Light of 589 nm lies above the direct gap, so the index there is the real part of a complex one, which we haven't tested and which can change fast with the wavelength. The mean index doesn't rise from 656 nm to 486, where it is 3.16 and 3.09, so it has no Abbe number.", "Sunlight (AM1.5G) offers 31.3 mA/cm² above the band gap of 1.44 eV, of which a film 500 nm thick on a mirror, with no reflection at its front, absorbs 15.6 by direct transitions. With only the radiative loss of a perfect absorber with that gap, a film's efficiency would be 16.2%. With so indirect a gap a real film also absorbs with a phonon's help, as silicon does, and could be far more efficient.", "The remaining notes are on the crystal's structure and ground state.", "At its size, the gap in r²SCAN is typically 20 to 40% too narrow, by our tests, and can be under half the real one."]}, "run_times": {"this_property": ["HSE06 single point with band energies (14 atoms, 45 k-points, bands at 4 k-points): 51 s on 16 vCPUs (AMD EPYC).", "r²SCAN single point with independent-particle optics, 2 runs (14 atoms, 4×4×4 k-mesh): 26 s (1 k-point for the optics, 82 empty bands) and 6.9 min (123 empty bands) on 4 vCPUs (AMD EPYC).", "Together these used 43 vCPU-minutes."]}}